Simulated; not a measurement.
{"formula": "K2YbMgP2", "space_group": "P-4m2", "property": "relaxed structure and formation energy", "method": {"name": "r²SCAN+rVV10", "program": "dft", "known_error": "On compounds with a large volume per atom in our tests, it missed measured formation enthalpies by 0.06 eV per atom and volumes by 1.7% on average. Its competing phases and elements may have used any of our builds. Put on one zero, their energies agreed within 0.13 meV per atom in nine of ten, but about one magnetic run in fifty ended in another state."}, "notes": ["A learned potential took the relaxation's first steps, and DFT finished it. No distortion of lower symmetry was looked for, except any that an order of spins or orbitals brings, so the crystal may be unstable against one.", "The values with spin–orbit coupling rest on a further run, with no atom moved. All the others leave it out.", "The hull is built from a list of measured and predicted phases of these elements, in the same method. Most of those were relaxed by a learned potential and then loosely by DFT, which in a few left the potential's cell as it was.", "The formation energy is relative to bcc K, fcc Yb, hcp Mg and black P (measured enthalpies usually start from red P or else from white P, which lies higher).", "Our list of phases has no other structure of this formula, so none was compared.", "r²SCAN binds trivalent Yb too weakly, by about 0.6 eV for each Yb atom beyond its usual error, and divalent YbCl₂ by 0.4, in our tests against measurement.", "Its two gaps alone don't show whether spin–orbit coupling has inverted the bands.", "With spin–orbit coupling a gap in r²SCAN+rVV10 is usually too narrow, unless the bands are inverted, so it needn't be nearer the real one than the gap without."], "caution": "Some of these results are doubtful; see the notes after them.", "structure": {"cell": {"a": 4.645, "c": 7.548}, "sites": [["K", "2g", 0, 0.5, 0.3693], ["Yb", "1a", 0, 0, 0], ["Mg", "1b", 0.5, 0.5, 0], ["P", "2g", 0, 0.5, 0.8103]], "relaxed_in": "r²SCAN+rVV10", "before_relaxation": {"source": "a calculated one from the Open Quantum Materials Database", "space_group": "P-4m2", "cell": {"a": 4.708, "c": 7.582}, "sites": [["K", "2g", 0, 0.5, 0.3676], ["Yb", "1a", 0, 0, 0], ["Mg", "1b", 0.5, 0.5, 0], ["P", "2g", 0, 0.5, 0.8068]]}}, "values": {"formation_energy_eV_per_atom": -0.896, "energy_above_hull_meV_per_atom": 26, "cohesive_energy_eV_per_atom": 3.06, "band_gap_eV": 0.4, "gap_is_direct": false, "least_direct_gap_eV": 0.46, "density_g_per_cm3": 3.44, "volume_Å3_per_atom": 27.14, "magnetic_order": "none", "formation_energy_with_spin_orbit_eV_per_atom": -0.89, "band_gap_with_spin_orbit_eV": 0.16, "least_direct_gap_with_spin_orbit_eV": 0.19, "dimensions_of_bonding": 3, "is_polar": false, "nearest_neighbours_Å": {"Mg–P": 2.73, "Yb–P": 2.73, "K–P": 3.33}, "neighbours": {"K": "5 P (1 at 3.33 and 4 at 3.55 Å) [KP₅ square pyramid; 1 more P at 4.22 Å]", "Yb": "4 P at 2.73 Å and 4 Mg at 3.28 Å [YbP₄ tetrahedron, angles 106 to 117°]", "Mg": "4 P at 2.73 Å and 4 Yb at 3.28 Å [MgP₄ tetrahedron, angles 106 to 117°]", "P": "2 Yb at 2.73 Å, 2 Mg at 2.73 Å and 5 K (1 at 3.33 and 4 at 3.55 Å)"}, "shortest_distances_of_other_pairs_Å": {"K–Yb": 3.63, "K–Mg": 3.63, "K–K": 3.83}, "lowest_mixture_of_other_formulas": [{"formula": "KMgP", "space_group": "P4/nmm", "share_of_atoms": 0.5, "formation_energy_eV_per_atom": -0.816, "structure_is_from": "the Materials Project"}, {"formula": "Yb4P3", "space_group": "I-43d", "share_of_atoms": 0.292, "formation_energy_eV_per_atom": -1.558, "structure_is_by_analogy": true}, {"formula": "K3P", "space_group": "P6_3/mmc", "share_of_atoms": 0.167, "formation_energy_eV_per_atom": -0.36, "structure_is_from": "the Materials Project"}, {"formula": "K", "share_of_atoms": 0.042}], "energy_above_that_mixture_meV_per_atom": 26}, "notes_on_the_results": {"notes": ["With a gap as narrow as this crystal's, r²SCAN+rVV10 can put the wrong valley lowest, as it does in Ge.", "Through its 4 P, Yb shares edges with 4 Mg, and corners with 4 Yb (Yb–P–Yb 117°). Through its 4 P, Mg shares edges with 4 Yb, and corners with 4 Mg (Mg–P–Mg 117°). That count leaves out K.", "No moments survive from a start with parallel spins.", "The band gap is indirect, from a point near k = (0.23, 0.23, 0) to Γ. The least direct gap lies at Γ. r²SCAN puts ytterbium's filled 4f states too high, so the real gap may be much wider than r²SCAN's. Here k is in the reciprocal axes of the conventional cell."]}, "run_times": {"relaxation_and_ground_state": ["The learned potential PET-MAD, first guess at the structure, which DFT may not use (6 atoms): 7 s on 4 vCPUs (AMD EPYC).", "r²SCAN+rVV10 single point, 3 runs (6 atoms): from 8 s (72 k-points) to 13 s (256 k-points) on 4 vCPUs (Intel Xeon), summing to 34 s.", "r²SCAN+rVV10 relaxation (6 atoms, 100 k-points, 6 steps): 14 s on 4 vCPUs (Intel Xeon).", "r²SCAN+rVV10 single point with band energies, 2 runs (6 atoms, 128 k-points): 11 s (bands at 17 k-points) and 18 s (bands at 88 k-points) on 4 vCPUs (Intel Xeon).", "r²SCAN+rVV10+SOC single point with band energies (6 atoms, 72 k-points, bands at 12 k-points): 18 s on 4 vCPUs (Intel Xeon).", "r²SCAN+rVV10+SOC single point with band energies (6 atoms, 72 k-points, with a search for the band edges over many further k-points): 10 s on 16 vCPUs (Intel Xeon).", "Together these used 9.5 vCPU-minutes."]}}